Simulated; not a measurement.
{"formula": "AuInO2", "space_group": "P6_3/mmc", "property": "band gap under pressure", "method": {"name": "r²SCAN, from cells of slightly less and more volume with the shape and atoms relaxed, at 0 K", "program": "dft", "known_error": "In our tests of r²SCAN on nine mostly stiff crystals without moments, the gap's dE/d ln V was on average 1.0 eV from the measured one and its dE/dP 7 meV per GPa, though a soft crystal's error per GPa can be many times that."}, "notes": ["The slopes leave out spin–orbit coupling, which can change them.", "The remaining notes are on the crystal's structure and ground state.", "The gap of an oxide of Zn, Cd, In or tetravalent Sn in r²SCAN is often half the real one."], "structure": {"cell": {"a": 3.319, "c": 12.365}, "sites": [["Au", "2c", "1/3", "2/3", 0.25], ["In", "2a", 0, 0, 0], ["O", "4f", "1/3", "2/3", 0.0842]], "relaxed_in": "r²SCAN", "starting_structure": "a calculated one from the Materials Project"}, "values": {"gap_slope_with_pressure_meV_per_GPa": 10.2, "gap_slope_with_log_volume_eV": -1.34, "least_direct_gap_slope_with_log_volume_eV": -3.49, "hydrostatic_bulk_modulus_GPa": 132}, "ground_state": {"method": "r²SCAN", "program": "dft", "energy_above_hull_meV_per_atom": 26, "band_gap_eV": 0.29, "band_gap_with_spin_orbit_eV": 0.21, "magnetic_order": "none"}, "notes_on_the_results": {"notes": ["With 1% less and more volume (steps of 0.01 in ln V), and the shape and atoms relaxed, the pressure changes by +1.35 and −1.29 GPa, which is a bulk modulus of 132 GPa. Each 1% of volume changes a by 0.46% and c by 0.08%.", "The r²SCAN gap changes by +13 meV when squeezed and by −14 meV when stretched, so dE/d ln V is −1.34 eV and dE/dP is 10.2 meV per GPa.", "The least direct gap changes by +35 meV when squeezed and by −35 meV when stretched, so its dE/d ln V is −3.49 eV and its dE/dP is 26.5 meV per GPa."]}, "run_times": {"this_property": ["r²SCAN relaxation in a fixed cell, 5 runs (8 atoms, 363 k-points): from 8 s (1 step) to 12 s (3 steps) on 4 vCPUs (Intel Xeon), summing to 49 s.", "r²SCAN single point with band energies, 2 runs (8 atoms, bands at 109 k-points): 14 s (243 k-points) and 15 s (300 k-points) on 4 vCPUs (Intel Xeon).", "Together these used 5.2 vCPU-minutes."]}}